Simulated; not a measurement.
{"formula": "Cs2NpO2Cl4", "space_group": "I4/mmm", "property": "refractive index and optical absorption", "method": {"name": "r²SCAN+rVV10 by independent particles, moved to HSE06's gap, without excitons, local fields, phonons or spin–orbit coupling", "program": "dft", "known_error": "We have no test on magnets, and in our tests on 54 other crystals with direct gaps over 1.2 eV, it missed the refractive index measured below the gap by 3% on average."}, "notes": ["Spin–orbit coupling, which is left out, splits a partly filled f shell, and may change the gap and this spectrum markedly.", "The onsets share the error of HSE06's gap. We have no test on such magnets, and in our tests on four magnetic dioxides of actinides HSE06 missed the measured gap by 0.3 eV on average.", "Coordinates of k are in the reciprocal axes of the conventional cell.", "The remaining notes are on the crystal's structure and ground state.", "A partly filled 5f shell has several states in r²SCAN, and a calculation can end in one that is up to 0.1 eV per atom above the lowest, with another gap and another ranking of the magnetic orders.", "The ground state's moments on neptunium are the spins alone, without the orbital moments that spin–orbit coupling brings. The real moments on neptunium, and their order, may be quite different, or they may vanish.", "r²SCAN puts the filled 5f levels of neptunium too high and the empty ones too low, so the real gap may be much wider than r²SCAN's, as it was by 1.5 to 2 eV in our tests of three dioxides.", "With spin–orbit coupling a gap in r²SCAN+rVV10 is usually too narrow, so it needn't be nearer the real one than the gap without.", "r²SCAN+rVV10 can choose the wrong magnetic order, or give one to a crystal that really has none."], "caution": "Some of these results are doubtful; see the notes after them.", "structure": {"cell": {"a": 7.411, "c": 9.689}, "sites": [["Cs", "4d", 0, 0.5, 0.25], ["Np", "2a", 0, 0, 0], ["O", "4e", 0, 0, 0.182], ["Cl", "8h", 0.2523, 0.2523, 0]], "relaxed_in": "r²SCAN+rVV10", "starting_structure": "a calculated one, made by putting other elements into a structure from the Materials Project or the Crystallography Open Database and relaxing it with the learned potential PET-OMat"}, "values": {"refractive_index_at_long_wavelengths": 1.68, "electronic_permittivity": 2.81, "refractive_index_at_589_nm": 1.7, "refractive_index_at_589_nm_by_polarisation": {"across c": 1.7, "along c": 1.69}, "birefringence_at_long_wavelengths": 0.003, "birefringence_at_589_nm": 0.015, "abbe_number": 39, "onset_of_direct_absorption_at_1_per_μm_eV": 4.76, "onset_above_band_gap_eV": 1.21, "onset_of_direct_absorption_at_10_per_μm_eV": 4.81, "direct_absorption_at_589_nm_per_μm": 0, "efficiency_of_an_ideal_solar_cell_0.5_μm_thick_by_direct_absorption_percent": 0.0}, "ground_state": {"method": "r²SCAN+rVV10", "program": "dft", "energy_above_hull_meV_per_atom": 14, "magnetic_order": "ferromagnetic", "kind_of_order_is_decided_in_this_method": false}, "notes_on_the_results": {"notes": ["Every transition is moved up by 2.32 eV, which makes the least direct gap 3.68 eV, as in HSE06. The band gap in HSE06 is 3.55 eV, and without phonons nothing is absorbed between the two.", "The transition across r²SCAN+rVV10's least direct gap, at the zone-boundary point k = (0.5, 0, 0.5), is forbidden or nearly so: its Kane energy 2|p|²/m is under 0.01 eV. No transition at that point up to 3.0 eV higher has a mean Kane energy of 1 eV.", "Direct absorption that is under 1 per μm, but can still matter in a thick piece, begins at the least direct gap of 3.68 eV.", "Some polarisation reaches 1 per μm at 4.75 eV, and at 6.49 eV all of them do, a spread of 1.74 eV. By axis, it is first reached at 4.75 eV across c and 6.49 eV along c.", "Up to 11 eV, the mean ε₂, smoothed by 0.1 eV, has 5 peaks, of which the lowest in energy and the most prominent are 2.4 at 5.4 eV, 1.2 at 6.4 eV, 2.7 at 9.6 eV and 2.4 at 10.0 eV.", "The shift exceeds the gap that it corrects, so the strength of the absorption near the edge is uncertain. Where that absorption is strong, the index is uncertain too, even at long wavelengths. In a magnet one shift for all transitions is crude, and those within an ion's own shell, which colour many such crystals, are missing. With Np, spin–orbit coupling could lower the edge by anything from almost nothing to about 1.2 eV, and no value from this spectrum is corrected for that. If p, d or f levels of Np form a band edge, spin–orbit coupling mixes them, which can brighten a weak or forbidden transition, though not one that parity forbids, and can shrink the spread between polarisations. r²SCAN+rVV10 misplaces the f levels of Np, so the transitions from or to them are unreliable.", "The remaining notes are on the crystal's structure and ground state.", "The crystal lies 14 meV per atom above another structure of this formula, one built by analogy with a form of Cs₂UO₂Cl₄, in space group C2/m.", "The magnetic order is undecided, since the lowest states are too close to rank with confidence. The spins lie 7.1 Å or more apart and hardly couple, so they would be paramagnetic at all but the lowest temperatures.", "The gap depends on the order: in r²SCAN+rVV10 and on the same k-points, another state, with opposed spins and no net moment, has a gap that is 0.08 eV wider."]}, "run_times": {"this_property": ["HSE06 single point with band energies, 2 runs (9 atoms, 3×3×3 k-mesh, bands at 5 k-points, spin-polarised): 53 to 55 s each on 16 vCPUs (AMD EPYC).", "PBEsol+U single point, 2 runs (9 atoms, 2×2×2 k-mesh, spin-polarised): 6 to 10 s each on 4 vCPUs (Intel Xeon).", "PBEsol+U search for the lowest filling of the orbitals (9 atoms, 2×2×2 k-mesh, spin-polarised, light settings): 50 s on 4 vCPUs (Intel Xeon).", "r²SCAN+rVV10 single point with independent-particle optics, 2 runs (9 atoms, 144 k-points, spin-polarised): 1.9 min (1 k-point for the optics, 27 empty bands) and 18 min (60 empty bands, k·p interpolation between the k-points) on 4 vCPUs (Intel Xeon).", "Together these used 1.9 vCPU-hours."]}}